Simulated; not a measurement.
{"property": "binding of a point defect to a dislocation", "host": "Si", "host_structure": "diamond-cubic", "dislocation": "90° Shockley partial", "burgers_vector": "1/6⟨112⟩, 2.22 Å long", "line": "⟨110⟩", "glide_plane": "{111}", "form": "glide set, with the single-period reconstruction, which in r²SCAN lies 0.06 eV/Å above the lowest form found", "defect": "interstitial La", "series": ["Interstitials at the 90° Shockley partial (single period) in Si, by defect", "Interstitial La at the dislocations of Si, by dislocation", "Interstitial La at the 90° Shockley partial (single period) in diamond-cubic elements, by host"], "definition": "The defect's energy in the perfect crystal less that at its best place found at the core, each over the same cell without it, so that a positive value means attraction. The defect is defined by the atoms added and removed, and may take any shape. The main value has the Fermi level at the middle of each method's own gap, and on each side the charge that HSE06 makes stable there, among those found. The cores' own bands keep their filling.", "cell": "A periodic cell of 576 atoms, 15.4 Å long along the line, has two straight dislocations of opposite sign, joined by a ribbon of intrinsic stacking fault. Each lies 19 Å from the nearest other, and the cell was strained to cancel its mean stress, except along the line. One dislocation takes the defect.", "method": "Plane-wave PAW DFT in our DFT code, at 0 K, with no vibrations or spin–orbit coupling. Every run has a cutoff of 330 eV (the middle of its fade, and below the program's default for many elements) and Gaussian smearing of 0.01 eV. r²SCAN relaxed the structures, at its own lattice. The values in HSE06 and a dielectric-dependent r²SCAN hybrid (8.5% exact exchange, which is 1/ε∞ in r²SCAN) are single points on those. Each supercell's energy follows our DFT code's search for lower electronic states, magnetic ones included. The reference is a perfect supercell of 576 atoms with the same length along the line. Forces are under 0.02 eV/Å, at the k-point (¼, ¼, ¼). Charged cells have Kumagai and Oba's correction, with r²SCAN's static permittivity (a mean of 11.7), and the two cells are aligned by the potential at the atoms farthest from the cores. A charge counts only where our own test finds its carriers bound to the defect, and not spread through the cell or along a core. A carrier that only a hybrid's own relaxation would trap is missed.", "search": "At the core the learned potential PET-MAD made 96 relaxations, from unlike hollows and other places and from random leaps. At each charge of the main search another learned potential relaxed 76 starts. In 304 more in all, the interstitial had changed places with a near atom. DFT relaxed 24 structures: the lowest of those, and at other charges its own lowest. The perfect crystal was searched likewise, with 14 in DFT.", "known_errors": "This kind of calculation missed its small check against measurements. In Si, r²SCAN binds neutral O 44% and neutral B 90% more strongly than measured, and neutral Au 53% more weakly, though measurements average over sites. A weaker check of sites, mostly against images of nitride alloys, passed with 9 of 10: in eight cases in GaN, AlN and diamond (four from one experiment) r²SCAN puts the solute on the observed side of the core, as its size alone would, and in GaN it picks the dislocation that gathers more Al, but not the one that gathers more Mg. Binding energies in other hosts, and the charge levels, are unchecked. In 15 repeats, a cell with 1.8 times the atoms changed r²SCAN's binding by 0.025 eV (3%) on average, and by up to 0.08 eV (20%) for a charged dopant in GaAs. In 5, a longer line changed it by 0.016 eV (1%) on average. In 29 random cases, two searches from different seeds, one twice as wide and neither with exchanges of atoms, gave main values within 0.05 eV in 25. For a vacancy and an interstitial in SiC they differed by 0.6 and 0.7 eV (19 and 66%). In 6 cases the energy at some charge differed by over 0.1 eV, so the other charges and the levels are less sure. On 67 bindings in 14 semiconductors, r²SCAN in VASP differed by 0.024 eV (2%) on average, and at most by 0.18 eV (43%), for Cu in InP. That leaves out five in which VASP ended in another spin state, and those in which it gave no value. In 58 tests of r²SCAN, PBEsol and RPBE on small cells, these settings gave forces within 0.5% of those at 600 eV with the default cores.", "doubts": ["Some of these results are doubtful; see the notes after them."], "charge": {"at_the_core": 1, "in_the_perfect_crystal": 1}, "binding_energy_eV": {"r²SCAN": 2.8, "HSE06": 2.81, "dielectric-dependent r²SCAN hybrid": 2.91}, "agreement": "All find attraction. They span 0.11 eV, or 4% of their mean size.", "second_code": {"about": "r²SCAN single points on the same structures and k-points, in VASP at 520 eV with its own PAW files and from the same starting moments, with the charge +1 on both sides.", "binding_eV": {"VASP": 2.83, "our DFT code": 2.8}}, "by_charge": {"+3": {"r²SCAN at the core": "12 Si at 2.83–3.40 Å, 0.0 μB", "r²SCAN in the perfect crystal": "10 Si at 2.67–2.92 Å, 0.0 μB, and metastable, as freeing carriers to a band gains 0.32 eV"}, "+2": {"r²SCAN at the core": "12 Si at 2.80–3.36 Å, 1.0 μB", "r²SCAN in the perfect crystal": "10 Si at 2.84–3.50 Å, 1.0 μB, and metastable, as freeing carriers to a band gains 0.17 eV"}, "+1": {"r²SCAN at the core": "12 Si at 2.76–3.35 Å, 0.0 μB", "r²SCAN in the perfect crystal": "10 Si at 2.91–3.52 Å, 0.0 μB", "binding_eV": {"r²SCAN": 2.8, "HSE06": 2.81}}, "0": {"r²SCAN at the core": "12 Si at 2.77–3.34 Å, 1.0 μB, but not stable while the clean core is neutral, so the core itself may hold these carriers", "r²SCAN in the perfect crystal": "8 Si at 2.84–3.13 Å, 1.0 μB"}, "−1": {"r²SCAN at the core": "8 Si at 2.73–3.32 Å, 0.0 μB, but not stable while the clean core is neutral, so the core itself may hold these carriers", "r²SCAN in the perfect crystal": "8 Si at 2.80–3.13 Å, 0.0 μB"}, "−3": {"r²SCAN at the core": "leaves electrons in a band", "r²SCAN in the perfect crystal": "not calculated"}}, "charge_levels": {"about": "Transitions between the charges that count, in eV above the perfect crystal's valence edge, so with no shallow, hydrogen-like ones. HSE06 has only the charges that r²SCAN makes stable in or near its gap, at the core or in the crystal. The core's are given only within the window in which the clean core stays neutral, as judged by the clean array's bands and by opening a bond to trap two carriers.", "r²SCAN": {"crystal's_gap": 0.77, "in_the_perfect_crystal": {"+1/0": 0.43, "0/−1": 0.7}, "window": [0.08, 0.59], "at_the_core": {"+2/+1": 0.24}, "binding_eV_with_the_Fermi_level_at_the_window's_ends": [2.96, 2.64]}, "HSE06": {"crystal's_gap": 1.15, "in_the_perfect_crystal": {"+3/+1": 0.13, "+1/0": 0.67, "0/−1": 1.0}, "window": [0.1, 0.98], "at_the_core": {"+3/+2": 0.3, "+2/+1": 0.48}, "binding_eV_with_the_Fermi_level_at_the_window's_ends": [3.31, 2.5]}}, "by_place": {"about": "r²SCAN's binding at each unlike place that it relaxed, with the charge +1 there and in the perfect crystal.", "columns": ["x from the core's middle (Å)", "y", "the clean site's volume (% over the crystal's)", "nearest atoms", "binding (eV)"], "rows": [[3.0, 1.4, 1.2, "12 Si at 2.76–3.35 Å", 2.8], [-0.3, 1.4, 3.0, "10 Si at 2.63–3.14 Å", 2.6], [0.2, 0.7, 1.1, "10 Si at 2.71–3.29 Å", 2.38], [0.5, 0.6, 1.2, "11 Si at 2.82–3.46 Å", 1.79]]}, "structures_in_r²SCAN": {"about": "Of the main states. Atoms are given in Å from the guest, with z along the line, and at the core y normal to {111}. The crystal's nearest neighbours are 2.36 Å apart. An interstitial's clean site is the six nearest atoms of the clean cell. A Löwdin charge depends on its basis, and suits only a comparison of the two places.", "clean_core": {"period_ang": 3.85, "in_7.70_ang_of_line": {"rings_of_3_4_5_or_7_atoms": {"5": 2, "7": 6}, "atoms_without_their_four_usual_neighbours": {}}, "shortest_and_longest_bonds_ang": {"Si–Si": [2.31, 2.45]}, "least_and_greatest_bond_angle_deg": [97, 134]}, "at_the_core": {"ang_from_the_core's_middle": 3.3, "side": "away from the extra half-plane (stretched)", "clean_site's_Voronoi_volume_percent_over_the_crystal's": 1.2, "electron's_potential_energy_at_the_clean_site_over_the_far_atoms'_eV": -0.1, "nearest_atoms": "12 Si at 2.76–3.35 Å", "host_atoms_that_moved_over_0.3_bonds": 3, "Lowdin_charge_e": 0.11, "moment_added_to_the_cell_muB": 0.0, "charge_correction_eV": 0.08, "atoms": ["La 0.00 0.00 0.00", "Si -1.85 1.20 -1.66", "Si 2.66 -1.03 0.41", "Si 1.21 2.14 -1.54", "Si 2.50 1.44 0.38", "Si -2.37 -1.09 -1.43", "Si -1.21 1.33 2.37", "Si -0.90 -1.10 2.69", "Si -2.11 -2.02 0.87", "Si 1.60 -1.97 -1.74", "Si 1.12 2.12 2.29", "Si -2.59 2.05 0.41", "Si 1.49 -1.80 2.41", "Si -0.68 -1.94 -2.84"]}, "in_the_perfect_crystal": {"nearest_atoms": "10 Si at 2.91–3.52 Å", "host_atoms_that_moved_over_0.3_bonds": 2, "Lowdin_charge_e": 0.6, "moment_added_to_the_cell_muB": 0.0, "charge_correction_eV": 0.08, "atoms": ["La 0.00 0.00 0.00", "Si 0.46 2.87 0.22", "Si 0.45 -2.87 0.24", "Si -1.90 -2.24 0.24", "Si -0.71 2.22 -1.82", "Si -0.67 2.10 2.23", "Si 1.61 -2.08 -1.74", "Si 1.58 -2.00 2.19", "Si 2.71 2.00 0.23", "Si -2.86 1.20 -1.67", "Si -2.85 -1.20 -1.69", "Si -2.85 1.18 2.14", "Si -2.85 -1.20 2.16", "Si 0.45 -1.18 -3.59", "Si 0.47 1.20 -3.60"]}}, "notes_on_the_results": {"doubts": ["With the guest taken out again, the dislocation relaxed up to 0.42 eV below the clean cell in r²SCAN. In every method such a fall is taken off the binding of each state whose core has changed in that way, which for the main one is 0.42 eV in r²SCAN, 0.43 eV in HSE06 and 0.43 eV in the dielectric-dependent r²SCAN hybrid. A state that is only about halfway there is unsure by the whole fall, and a level includes any difference between its two charges' falls."]}, "run_times": ["r²SCAN relaxation of the host alone in the dipole's cell, with a search for lower electronic states, in our DFT code (576 atoms): 340 s on 32 vCPUs (AMD EPYC).", "a search of a defect's sites and shapes, with the learned potential PET-MAD, 2 runs (576 atoms): 256 to 260 s each on 16 vCPUs (Intel Xeon).", "r²SCAN relaxation of the defect in the dipole's cell, with a search for lower electronic states, in our DFT code, 24 runs (577 atoms): 27 to 132 s each on one H100.", "relaxations with a learned potential, and not DFT, 21 runs (577 atoms): 7 to 28 s each on one shared H100.", "r²SCAN relaxation of the host after the guest has left, in the dipole's cell, with a search for lower electronic states, in our DFT code, 6 runs (576 atoms): 26 to 38 s each on one H100.", "HSE06 single point of the defect in the dipole's cell, with a search for lower electronic states, in our DFT code, 5 runs (577 atoms): 50 to 60 s each on one H100.", "HSE06 single point of the host alone in the dipole's cell, with a search for lower electronic states, in our DFT code (576 atoms): 47 s on one H200.", "HSE06 single point of the host after the guest has left, in the dipole's cell, with a search for lower electronic states, in our DFT code (576 atoms): 46 s on one H100.", "r²SCAN relaxation of carriers that the clean core traps, in the dipole's cell, with a search for lower electronic states, in our DFT code, 2 runs (576 atoms): 328 to 1,663 s each on 32 vCPUs (AMD EPYC).", "dielectric-dependent r²SCAN hybrid single point of the defect in the dipole's cell, with a search for lower electronic states, in our DFT code (577 atoms): 67 s on one H100.", "dielectric-dependent r²SCAN hybrid single point of the host alone in the dipole's cell, with a search for lower electronic states, in our DFT code (576 atoms): 59 s on one H200.", "dielectric-dependent r²SCAN hybrid single point of the host after the guest has left, in the dipole's cell, with a search for lower electronic states, in our DFT code (576 atoms): 61 s on one H100.", "r²SCAN relaxation of the host alone in the perfect supercell, with a search for lower electronic states, in our DFT code (576 atoms): 321 s on 32 vCPUs (AMD EPYC).", "r²SCAN relaxation of the defect in the perfect supercell, with a search for lower electronic states, in our DFT code, 14 runs (577 atoms): 369 to 3,440 s each on 32 vCPUs (AMD EPYC, Intel Xeon).", "HSE06 single point of the defect in the perfect supercell, with a search for lower electronic states, in our DFT code, 4 runs (577 atoms): 48 to 51 s each on one H100.", "HSE06 single point of the host alone in the perfect supercell, with a search for lower electronic states, in our DFT code (576 atoms): 47 s on one H100.", "dielectric-dependent r²SCAN hybrid single point of the defect in the perfect supercell, with a search for lower electronic states, in our DFT code (577 atoms): 61 s on one H100.", "dielectric-dependent r²SCAN hybrid single point of the host alone in the perfect supercell, with a search for lower electronic states, in our DFT code (576 atoms): 56 s on one H200."]}